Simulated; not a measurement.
{"formula": "CoGeOS", "space_group": "P2_1/m", "property": "refractive index and optical absorption", "method": {"name": "r²SCAN+rVV10 by independent particles, moved to HSE06's gap, without excitons, local fields, phonons or spin–orbit coupling", "program": "dft", "known_error": "We have no test on magnets, and in our tests on 54 other crystals with direct gaps over 1.2 eV, it missed the refractive index measured below the gap by 3% on average."}, "notes": ["HSE06 can hold up moments and open a false gap in a compound that is really a metal, as many with one d electron or a mixed valence are.", "The onsets share the error of HSE06's gap. In our tests on 44 magnetic insulators of 3d metals, HSE06 missed the measured gap, mostly an edge of absorption, by 0.7 eV on average, and was usually too wide.", "The remaining notes are on the crystal's structure and ground state.", "Without a U, the gap in r²SCAN+rVV10 of a compound with moments on an open d shell can be several times too narrow.", "r²SCAN+rVV10 can choose the wrong magnetic order, or give one to a crystal that really has none."], "caution": "Some of these results are doubtful; see the notes after them.", "structure": {"cell": {"a": 3.462, "b": 3.342, "c": 11.817, "beta": 92.03}, "sites": [["Co", "2e", 0.2149, 0.25, 0.0698], ["Ge", "2e", 0.7612, 0.25, 0.5921], ["O", "2e", 0.2504, 0.25, 0.5035], ["S", "2e", 0.2606, 0.25, 0.8815]], "relaxed_in": "r²SCAN+rVV10", "starting_structure": "a calculated one from the Open Quantum Materials Database"}, "values": {"refractive_index_at_long_wavelengths": 3.02, "electronic_permittivity": 9.12, "refractive_index_at_589_nm": 2.68, "refractive_index_at_589_nm_by_polarisation": {"along b": 2.82, "at 16° from a": 2.48, "at 18° from c": 2.87}, "birefringence_at_long_wavelengths": 0.658, "birefringence_at_589_nm": 0.391, "abbe_number": null, "onset_of_direct_absorption_at_1_per_μm_eV": 1.25, "onset_above_band_gap_eV": 0.31, "onset_of_direct_absorption_at_10_per_μm_eV": 1.42, "direct_absorption_at_589_nm_per_μm": 33, "efficiency_of_an_ideal_solar_cell_0.5_μm_thick_by_direct_absorption_percent": 22.4}, "ground_state": {"method": "r²SCAN+rVV10", "program": "dft", "energy_above_hull_meV_per_atom": 370, "magnetic_order": "antiferromagnetic"}, "notes_on_the_results": {"notes": ["Every transition is moved up by 0.63 eV, which makes the least direct gap 1.22 eV, as in HSE06. The band gap in HSE06 is 0.94 eV, and without phonons nothing is absorbed between the two.", "The transition across r²SCAN+rVV10's least direct gap is weak: its Kane energy 2|p|²/m is 0.14 eV, as a mean over polarisations. The first transition at that point whose mean Kane energy is 1 eV or more lies 2.56 eV higher.", "Some polarisation reaches 1 per μm at 1.22 eV, and at 1.42 eV all of them do, a spread of 0.20 eV. The first polarisation lies along b and the last at 13° from c, 90° apart.", "Up to 8 eV, the mean ε₂, smoothed, has peaks of 9.9 at 1.9 eV, 5.4 at 3.0 eV and 5.9 at 5.6 eV.", "Light of 589 nm lies above the direct gap, so the index there is the real part of a complex one, which we haven't tested and which can change fast with the wavelength. The mean index doesn't rise from 656 nm to 486, where it is 3.23 and 2.36, so it has no Abbe number.", "Sunlight (AM1.5G) offers 51.4 mA/cm² above the band gap of 0.94 eV, of which a film 500 nm thick on a mirror, with no reflection at its front, absorbs 37.7 by direct transitions. With only the radiative loss of a perfect absorber with that gap, a film's efficiency would be 22.4%. That is as uncertain as the absorption near the edge.", "The shift exceeds the gap that it corrects, so the strength of the absorption near the edge is uncertain. Where that absorption is strong, the index is uncertain too, even at long wavelengths. In a magnet one shift for all transitions is crude, and those within an ion's own shell, which colour many such crystals, are missing. Local fields would lower the index and the absorption most for light polarised perpendicular to its layers. In our tests on four layered semiconductors, that index less the one within the layers was 0.2 to 0.6 too high, so a large birefringence may be half the real one, and a small one many times too small or of the wrong sign.", "The remaining notes are on the crystal's structure and ground state.", "The crystal's relaxation began in space group P4/nmm with 8 atoms in the primitive cell, and didn't keep that symmetry."]}, "run_times": {"this_property": ["HSE06 single point with band energies (16 atoms, 30 k-points, bands at 10 k-points, spin-polarised): 1.7 min on 16 vCPUs (AMD EPYC).", "PBEsol+U single point, 2 runs (16 atoms, 15 k-points, spin-polarised): 13 to 14 s each on 4 vCPUs (AMD EPYC).", "PBEsol+U search for the lowest filling of the orbitals (16 atoms, 15 k-points, spin-polarised, light settings): 2.1 min on 4 vCPUs (AMD EPYC).", "HSE06 single point with band energies, with its SCF unconverged, 2 runs (16 atoms, 30 k-points, bands at 10 k-points, spin-polarised): 1.8 to 2.9 min each on 16 vCPUs (AMD EPYC).", "r²SCAN+rVV10 single point with independent-particle optics, 2 runs (16 atoms, 144 k-points, spin-polarised): 61 s (1 k-point for the optics, 42 empty bands) and 17 min (76 empty bands) on 16 vCPUs (AMD EPYC).", "Together these used 6.7 vCPU-hours."]}}